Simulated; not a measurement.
{"formula": "AgPtBr2F4", "space_group": "C2/m", "property": "Bader charges", "method": {"name": "r²SCAN, with Bader's analysis of the density", "program": "our DFT code", "known_error": "In our tests on over 100 crystals, our DFT code's and VASP's mean charges of an element differed by 0.01 e in the median, and by about 0.3 e at most, in perchlorates, where our DFT code's match a calculation with all the electrons."}, "notes": ["A Bader charge is not an oxidation state: in a salt it's usually smaller, and in an alloy it also counts how the atoms share the space.", "Our own script averages the atoms' charges, and gives any maximum of the density on a bond between two like atoms of a non-metal or metalloid to those atoms.", "Electrons between the atoms, as in an electride, count as an atom's unless the density has a maximum there.", "The values leave out spin–orbit coupling."], "caution": "The crystal's structure or ground state is in some doubt; see the notes after the results.", "values": {"mean_charges_e": {"Ag": 0.87, "Pt": 1.6, "Br": -0.01, "F": -0.61}, "mean_basin_volumes_Å3": {"Ag": 18.4, "Pt": 13.4, "Br": 26.9, "F": 14.3}}, "structure": {"cell": {"a": 9.854, "b": 6.213, "c": 5.298, "beta": 118.28}, "sites": [["Ag", "2a", 0, 0, 0], ["Pt", "2d", 0, 0.5, 0.5], ["Br", "4i", 0.2588, 0, 0.5248], ["F", "8j", 0.0806, 0.2749, 0.7919]], "relaxed_in": "r²SCAN", "starting_structure": "a calculated one, made by putting other elements into a structure from the Materials Project or the Crystallography Open Database and relaxing it with the learned potential PET-OMat"}, "ground_state": {"method": "r²SCAN", "program": "our DFT code", "energy_above_hull_meV_per_atom": 24, "magnetic_order": "none"}, "notes_on_the_results": {"notes": ["The remaining notes are on the crystal's structure and ground state.", "The crystal's relaxation began in space group P-1 with 8 atoms in the primitive cell, and ended within 0.03 Å of the higher symmetry of space group C2/m.", "In our runs, under 1% of the halogen-rich crystals that began from a measured structure were metals without moments. So the real crystal may distort, split its valences or take moments, and have a gap, though HSE06 seldom opened one in such a metal's own structure."]}, "run_times": {"this_property": ["Our DFT code, r²SCAN single point with Bader charges (8 atoms, 640 k-points): 21 s on 16 vCPUs (Intel Xeon)."]}}